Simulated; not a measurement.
{"formula": "Cu2ZnSiS4", "space_group": "Pmn2_1", "property": "an insulator's quasiparticle gap, as photoemission measures it", "method": {"name": "G₀W₀, starting from the crystal as relaxed in r²SCAN", "program": "dft", "settings": {"start": "HSE06"}, "as_run": ["G₀W₀ from HSE06, by the DFT code, on the structure that r²SCAN relaxed in the DFT code, with the screening's full dependence on frequency and without spin–orbit coupling or phonons."], "by_quantity": ["band gap, least direct gap: G₀W₀ from HSE06"], "in_general": "One step of many-body perturbation theory corrects a starting functional's band edges for screened exchange and correlation. Excitons, phonons and spin–orbit coupling, which usually lower absorption edges, are left out. Started from r²SCAN it averaged 0.1 eV above 24 simple solids' measured gaps, and started from HSE06 0.3, scattering by 0.2. Those tests extrapolated the basis, where this calculation takes the DFT code's correction for it, and their errors needn't hold where compact d or f levels form a band edge. The DFT code calculates the quasiparticle levels. Our own scripts extrapolate them in k-points, apply the DFT code's correction for the incomplete basis, interpolate the corrections onto the crystal's denser bands, and for heavy atoms may estimate spin–orbit coupling from its effect in r²SCAN."}, "notes": ["G₀W₀ from HSE06, by the DFT code, on the structure that r²SCAN relaxed in the DFT code, with the screening's full dependence on frequency and without spin–orbit coupling or phonons."], "caution": "Some of these results are doubtful; see the notes after them.", "values": {"band_gap_by_G₀W₀_from_HSE06_in_eV": 3.12, "least_direct_gap_by_G₀W₀_from_HSE06_in_eV": 3.12, "excess_of_the_least_direct_gap_over_the_band_gap_by_G₀W₀_from_HSE06_in_eV": 0}, "structure": {"cell": {"a": 7.311, "b": 6.41, "c": 6.116}, "sites": [["Cu", "4b", 0.248, 0.1717, 0], ["Zn", "2a", 0, 0.3483, 0.4908], ["Si", "2a", 0, 0.6702, 0.9897], ["S", "2a", 0, 0.3553, 0.8738], ["S", "2a", 0, 0.6804, 0.3405], ["S", "4b", 0.2371, 0.8341, 0.8712]], "relaxed_in": "r²SCAN", "starting_structure": "a measured one from the Crystallography Open Database"}, "notes_on_the_results": {"notes": ["Band gap by G₀W₀: 3.12 eV, direct, at Γ.", "In HSE06, G₀W₀'s two edge states lie 2.68 eV apart. With bare exact exchange in place of HSE06's exchange and correlation they would lie 10.5 eV apart, so screening takes back 7.4 eV. The quasiparticles' weights Z are 0.77 at the top and 0.82 at the bottom.", "Convergence: 16 k-points, with the screening and the empty bands cut off at 100 eV, give an unconverged 2.68 eV between the final edge states. Extrapolating the mesh, from 8 and 16 points, changes that by +0.01 eV. The DFT code's own correction for the incomplete basis, taken from two further runs on that finer mesh, one without it and one with it and with the program's own choice of bands and screening cutoff, changes those states' separation by +0.43 eV. The numerical error is about ±0.25 eV, mostly from the basis. That error's share from the basis isn't measured for this crystal, but is taken as 40% of the correction, and at least 0.25 eV.", "The compact d levels of Cu and Zn converge very slowly with the basis in GW, so where they form a band edge, the gap rests on the DFT code's correction for that basis, and may be off by a few tenths of an eV. But its accuracy isn't established for Zn, where the error may be larger. Spin–orbit coupling changes r²SCAN's gap by under 0.02 eV."], "on_the_method": {"caveats": ["The compact d levels of Cu and Zn converge very slowly with the basis in GW, so where they form a band edge, the gap rests on the DFT code's correction for that basis, and may be off by a few tenths of an eV. But its accuracy isn't established for Zn, where the error may be larger.", "The numerical error is about ±0.25 eV, mostly from the basis. That error's share from the basis isn't measured for this crystal, but is taken as 40% of the correction, and at least 0.25 eV."], "uncertainty_of_the_calculation": {"band gap": "0.25 eV"}}}, "run_times": {"this_calculation": ["G₀W₀@HSE06 quasiparticle energies with their ground state (16 atoms, 8 k-points, 729 bands, 100 eV screening cutoff): 85 s on 4 vCPUs (AMD EPYC).", "G₀W₀@HSE06 quasiparticle energies with their ground state (16 atoms, 16 k-points, 729 bands, 100 eV screening cutoff): 54 s on 16 vCPUs (AMD EPYC).", "G₀W₀@HSE06 quasiparticle energies without the basis correction, with their ground state (16 atoms, 16 k-points, 729 bands, 100 eV screening cutoff): 4.5 min on 4 vCPUs (Intel Xeon).", "G₀W₀@HSE06 quasiparticle energies with the basis correction, with their ground state (16 atoms, 16 k-points, 454 bands, 101 eV screening cutoff): 3.9 min on 4 vCPUs (Intel Xeon).", "r²SCAN single point with band energies (16 atoms, 36 k-points, bands at 2 k-points): 15 s on 4 vCPUs (AMD EPYC).", "r²SCAN+SOC single point with band energies (16 atoms, 36 k-points, with a search for the band edges over many further k-points): 55 s on 16 vCPUs (Intel Xeon).", "Together these used 69 vCPU-minutes."]}}